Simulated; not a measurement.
{"series": "On amorphous HfOF₂, one Hf atom takes one acac after another", "what_changes": "their number", "about": "These values are gathered from the members' own records, and the series may have further members that aren't given here. A pair of members is compared in the methods that have both. The methods disagree on it if two put it in opposite orders, each by more than any stated margin, and it's otherwise too close to tell if one is within that margin. Signs are counted likewise. A percentage is null where the mean size is within the margin. Agreement between methods doesn't show that they're right.", "quantities": [{"quantity": "the energy to take up the last ligand from its acid, in eV", "methods_and_checks": ["A model of a step in thermal atomic layer etching. Materials and reagents are varied systematically, so this pair needn't be a known or workable etch. Each value is the energy of its equation's right side less the left, so a large positive one is a very unfavourable step. What isn't in square brackets is a gas. Each gas is the one written molecule, though some would condense or form dimers, as those of Al and Ga do strongly. Plane-wave PAW DFT, with no zero-point terms. Learned potentials proposed the structures, r²SCAN+rVV10 converged them, and any other method is a single point on those. RPBE has no dispersion term, so can put a state that dispersion binds, as it does a large adsorbed molecule, far too high. This sort missed our check against the temperatures at which chlorosilanes and TiCl₄ begin to etch fluoride powders, which tests only an order. Over 17 cases, the energy of an atom's whole removal from one flat face in r²SCAN+rVV10 put 28 of 38 like pairs (74%) in the measured order, where the mark was 75% and chance gives 50%. Those cases rest on seven slabs, and no other ligand or sort of surface was tested. With two or more ligands on the atom, one search alone can miss a far lower form. "], "members": [{"member": "1", "note": "[surface] + Hacac → [Hf with 1 acac] + HF. It starts from a rebuilt surface, 0.24 eV below the prepared one in r²SCAN+rVV10, in which the Hf atom has moved 2.1 Å and has 6 F and 1 O as neighbours. With 1 acac, 1 of the surface's own F has gone to a new site, and that state's energy includes this, on which the methods can differ much. acac is acetylacetonate. Its own record lists a doubt.", "r²SCAN+rVV10": -0.96, "HSE06-D3(BJ)": -1.01, "rev-vdW-DF2": -0.79, "ωB97M-V": -1.1}, {"member": "2", "note": "[Hf with 1 acac] + Hacac → [Hf with 2 acac] + HF. It starts from a rebuilt surface, 0.24 eV below the prepared one in r²SCAN+rVV10, in which the Hf atom has moved 2.1 Å and has 6 F and 1 O as neighbours. With 1 acac, 1 of the surface's own F has gone to a new site, and that state's energy includes this, on which the methods can differ much. With 2 acac, 1 of the surface's own F has gone to a new site, and that state's energy includes this, on which the methods can differ much. acac is acetylacetonate. Its own record lists a doubt.", "r²SCAN+rVV10": -0.42, "HSE06-D3(BJ)": -0.51, "rev-vdW-DF2": -0.33, "ωB97M-V": -0.55}, {"member": "3", "note": "[Hf with 2 acac] + Hacac → [Hf with 3 acac] + HF. It starts from a rebuilt surface, 0.24 eV below the prepared one in r²SCAN+rVV10, in which the Hf atom has moved 2.1 Å and has 6 F and 1 O as neighbours. With 2 acac, 1 of the surface's own F has gone to a new site, and that state's energy includes this, on which the methods can differ much. With 3 acac, the Hf atom has moved 2.0 Å from its place in the rebuilt surface. acac is acetylacetonate. By a learned potential, the surface with 3 acac on its Hf atom and 3 F fewer is metastable by about 0.3 eV. Its own record lists a doubt.", "r²SCAN+rVV10": 0.44, "HSE06-D3(BJ)": 0.4, "rev-vdW-DF2": 0.53, "RPBE": 1.68}, {"member": "4", "note": "[Hf with 3 acac] + Hacac → [Hf with 4 acac] + HF. It starts from a rebuilt surface, 0.24 eV below the prepared one in r²SCAN+rVV10, in which the Hf atom has moved 2.1 Å and has 6 F and 1 O as neighbours. With 3 acac, the Hf atom has moved 2.0 Å from its place in the rebuilt surface. With 4 acac, the Hf atom has moved 2.7 Å from its place in the rebuilt surface. acac is acetylacetonate. By a learned potential, the surface with 4 acac on its Hf atom and 4 F fewer is metastable by about 0.5 eV. Its own record lists a doubt.", "r²SCAN+rVV10": 0.68, "HSE06-D3(BJ)": 0.77, "rev-vdW-DF2": 0.85, "RPBE": 2.52, "ωB97M-V": 0.63}]}, {"quantity": "the energy for the atom to leave with its ligands, in eV", "methods_and_checks": ["A model of a step in thermal atomic layer etching. Materials and reagents are varied systematically, so this pair needn't be a known or workable etch. Each value is the energy of its equation's right side less the left, so a large positive one is a very unfavourable step. What isn't in square brackets is a gas. Each gas is the one written molecule, though some would condense or form dimers, as those of Al and Ga do strongly. Plane-wave PAW DFT, with no zero-point terms. Learned potentials proposed the structures, r²SCAN+rVV10 converged them, and any other method is a single point on those. RPBE has no dispersion term, so can put a state that dispersion binds, as it does a large adsorbed molecule, far too high. This sort missed our check against the temperatures at which chlorosilanes and TiCl₄ begin to etch fluoride powders, which tests only an order. Over 17 cases, the energy of an atom's whole removal from one flat face in r²SCAN+rVV10 put 28 of 38 like pairs (74%) in the measured order, where the mark was 75% and chance gives 50%. Those cases rest on seven slabs, and no other ligand or sort of surface was tested. With two or more ligands on the atom, one search alone can miss a far lower form. "], "members": [{"member": "1", "note": "[Hf with 1 acac] → [vacancy] + HfF₃(acac). It starts from a rebuilt surface, 0.24 eV below the prepared one in r²SCAN+rVV10, in which the Hf atom has moved 2.1 Å and has 6 F and 1 O as neighbours. With 1 acac, 1 of the surface's own F has gone to a new site, and that state's energy includes this, on which the methods can differ much. Its own record lists a doubt.", "r²SCAN+rVV10": 3.85, "HSE06-D3(BJ)": 3.36, "rev-vdW-DF2": 2.86, "RPBE": -0.02, "ωB97M-V": 4.01}, {"member": "2", "note": "[Hf with 2 acac] → [vacancy] + HfF₂(acac)₂. It starts from a rebuilt surface, 0.24 eV below the prepared one in r²SCAN+rVV10, in which the Hf atom has moved 2.1 Å and has 6 F and 1 O as neighbours. With 2 acac, 1 of the surface's own F has gone to a new site, and that state's energy includes this, on which the methods can differ much. Its own record lists a doubt.", "r²SCAN+rVV10": 3.99, "HSE06-D3(BJ)": 3.61, "rev-vdW-DF2": 3.02, "RPBE": -0.08, "ωB97M-V": 4.18}, {"member": "3", "note": "[Hf with 3 acac] → [vacancy] + HfF(acac)₃. It starts from a rebuilt surface, 0.24 eV below the prepared one in r²SCAN+rVV10, in which the Hf atom has moved 2.1 Å and has 6 F and 1 O as neighbours. With 3 acac, the Hf atom has moved 2.0 Å from its place in the rebuilt surface. By a learned potential, the surface with 3 acac on its Hf atom and 3 F fewer is metastable by about 0.3 eV. Its own record lists a doubt.", "r²SCAN+rVV10": 3.81, "HSE06-D3(BJ)": 3.52, "rev-vdW-DF2": 2.85, "RPBE": -0.96, "ωB97M-V": 4.09}, {"member": "4", "note": "[Hf with 4 acac] → [vacancy] + Hf(acac)₄. It starts from a rebuilt surface, 0.24 eV below the prepared one in r²SCAN+rVV10, in which the Hf atom has moved 2.1 Å and has 6 F and 1 O as neighbours. With 4 acac, the Hf atom has moved 2.7 Å from its place in the rebuilt surface. By a learned potential, the surface with 4 acac on its Hf atom and 4 F fewer is metastable by about 0.5 eV. Its own record lists a doubt.", "r²SCAN+rVV10": 3.4, "HSE06-D3(BJ)": 3.05, "rev-vdW-DF2": 2.35, "RPBE": -2.57, "ωB97M-V": 3.57}], "agreement": {"margin": 0.03, "all methods but RPBE": {"on_each_member's_sign": {"agree": 4, "disagree": 0}, "on_each_pair's_order": {"agree": 5, "disagree": 1}}, "all methods": {"on_each_member's_sign": {"agree": 0, "disagree": 3, "too_close_to_tell": 1}, "on_each_pair's_order": {"agree": 4, "disagree": 2}}, "HSE06-D3(BJ) against r²SCAN+rVV10": {"on_each_member's_sign": {"agree": 4, "disagree": 0}, "on_each_pair's_order": {"agree": 5, "disagree": 1}, "mean_difference": -0.378, "mean_absolute_difference_as_percent_of_the_mean_size": 10.0, "mean_absolute_difference_in_changes_between_members_as_percent_of_their_mean_size": 34.8}, "rev-vdW-DF2 against r²SCAN+rVV10": {"on_each_member's_sign": {"agree": 4, "disagree": 0}, "on_each_pair's_order": {"agree": 5, "disagree": 0, "too_close_to_tell": 1}, "mean_difference": -0.993, "mean_absolute_difference_as_percent_of_the_mean_size": 26.4, "mean_absolute_difference_in_changes_between_members_as_percent_of_their_mean_size": 16.0}, "ωB97M-V against r²SCAN+rVV10": {"on_each_member's_sign": {"agree": 4, "disagree": 0}, "on_each_pair's_order": {"agree": 5, "disagree": 1}, "mean_difference": 0.2, "mean_absolute_difference_as_percent_of_the_mean_size": 5.3, "mean_absolute_difference_in_changes_between_members_as_percent_of_their_mean_size": 21.0}, "RPBE against r²SCAN+rVV10": {"on_each_member's_sign": {"agree": 0, "disagree": 3, "too_close_to_tell": 1}, "on_each_pair's_order": {"agree": 5, "disagree": 1}, "mean_difference": -4.67, "mean_absolute_difference_as_percent_of_the_mean_size": 124.1, "mean_absolute_difference_in_changes_between_members_as_percent_of_their_mean_size": 386.7}}}, {"quantity": "the energy of the whole removal from this site, in eV", "methods_and_checks": ["A model of a step in thermal atomic layer etching. Materials and reagents are varied systematically, so this pair needn't be a known or workable etch. Each value is the energy of its equation's right side less the left, so a large positive one is a very unfavourable step. What isn't in square brackets is a gas. Each gas is the one written molecule, though some would condense or form dimers, as those of Al and Ga do strongly. Plane-wave PAW DFT, with no zero-point terms. Learned potentials proposed the structures, r²SCAN+rVV10 converged them, and any other method is a single point on those. RPBE has no dispersion term, so can put a state that dispersion binds, as it does a large adsorbed molecule, far too high. This sort missed our check against the temperatures at which chlorosilanes and TiCl₄ begin to etch fluoride powders, which tests only an order. Over 17 cases, the energy of an atom's whole removal from one flat face in r²SCAN+rVV10 put 28 of 38 like pairs (74%) in the measured order, where the mark was 75% and chance gives 50%. Those cases rest on seven slabs, and no other ligand or sort of surface was tested. With two or more ligands on the atom, one search alone can miss a far lower form. "], "members": [{"member": "1", "note": "[surface] + Hacac → [vacancy] + HfF₃(acac) + HF. It starts from a rebuilt surface, 0.24 eV below the prepared one in r²SCAN+rVV10, in which the Hf atom has moved 2.1 Å and has 6 F and 1 O as neighbours. Its own record lists a doubt.", "r²SCAN+rVV10": 2.89, "HSE06-D3(BJ)": 2.35, "rev-vdW-DF2": 2.08, "ωB97M-V": 2.91}, {"member": "2", "note": "[surface] + 2 Hacac → [vacancy] + HfF₂(acac)₂ + 2 HF. It starts from a rebuilt surface, 0.24 eV below the prepared one in r²SCAN+rVV10, in which the Hf atom has moved 2.1 Å and has 6 F and 1 O as neighbours. Its own record lists a doubt.", "r²SCAN+rVV10": 2.61, "HSE06-D3(BJ)": 2.09, "rev-vdW-DF2": 1.9, "RPBE": 0.4, "ωB97M-V": 2.53}, {"member": "3", "note": "[surface] + 3 Hacac → [vacancy] + HfF(acac)₃ + 3 HF. It starts from a rebuilt surface, 0.24 eV below the prepared one in r²SCAN+rVV10, in which the Hf atom has moved 2.1 Å and has 6 F and 1 O as neighbours. Its own record lists a doubt.", "r²SCAN+rVV10": 2.88, "HSE06-D3(BJ)": 2.4, "rev-vdW-DF2": 2.26, "ωB97M-V": 2.72}, {"member": "4", "note": "[surface] + 4 Hacac → [vacancy] + Hf(acac)₄ + 4 HF. It starts from a rebuilt surface, 0.24 eV below the prepared one in r²SCAN+rVV10, in which the Hf atom has moved 2.1 Å and has 6 F and 1 O as neighbours. Its own record lists a doubt.", "r²SCAN+rVV10": 3.15, "HSE06-D3(BJ)": 2.7, "rev-vdW-DF2": 2.6, "ωB97M-V": 2.84}]}, {"quantity": "the energy to take up the last ligand from another reagent, in eV", "methods_and_checks": ["A model of a step in thermal atomic layer etching. Materials and reagents are varied systematically, so this pair needn't be a known or workable etch. Each value is the energy of its equation's right side less the left, so a large positive one is a very unfavourable step. What isn't in square brackets is a gas. Each gas is the one written molecule, though some would condense or form dimers, as those of Al and Ga do strongly. Plane-wave PAW DFT, with no zero-point terms. Learned potentials proposed the structures, r²SCAN+rVV10 converged them, and any other method is a single point on those. RPBE has no dispersion term, so can put a state that dispersion binds, as it does a large adsorbed molecule, far too high. This sort missed our check against the temperatures at which chlorosilanes and TiCl₄ begin to etch fluoride powders, which tests only an order. Over 17 cases, the energy of an atom's whole removal from one flat face in r²SCAN+rVV10 put 28 of 38 like pairs (74%) in the measured order, where the mark was 75% and chance gives 50%. Those cases rest on seven slabs, and no other ligand or sort of surface was tested. With two or more ligands on the atom, one search alone can miss a far lower form. "], "members": [{"member": "1", "note": "[surface] + Sn(acac)₂ → [Hf with 1 acac] + SnF(acac). It starts from a rebuilt surface, 0.24 eV below the prepared one in r²SCAN+rVV10, in which the Hf atom has moved 2.1 Å and has 6 F and 1 O as neighbours. With 1 acac, 1 of the surface's own F has gone to a new site, and that state's energy includes this, on which the methods can differ much. Its own record lists a doubt.", "r²SCAN+rVV10": -1.19, "HSE06-D3(BJ)": -1.24, "rev-vdW-DF2": -1.05, "ωB97M-V": -1.25}, {"member": "2", "note": "[Hf with 1 acac] + Sn(acac)₂ → [Hf with 2 acac] + SnF(acac). It starts from a rebuilt surface, 0.24 eV below the prepared one in r²SCAN+rVV10, in which the Hf atom has moved 2.1 Å and has 6 F and 1 O as neighbours. With 1 acac, 1 of the surface's own F has gone to a new site, and that state's energy includes this, on which the methods can differ much. With 2 acac, 1 of the surface's own F has gone to a new site, and that state's energy includes this, on which the methods can differ much. Its own record lists a doubt.", "r²SCAN+rVV10": -0.65, "HSE06-D3(BJ)": -0.74, "rev-vdW-DF2": -0.59, "ωB97M-V": -0.69}, {"member": "3", "note": "[Hf with 2 acac] + Sn(acac)₂ → [Hf with 3 acac] + SnF(acac). It starts from a rebuilt surface, 0.24 eV below the prepared one in r²SCAN+rVV10, in which the Hf atom has moved 2.1 Å and has 6 F and 1 O as neighbours. With 2 acac, 1 of the surface's own F has gone to a new site, and that state's energy includes this, on which the methods can differ much. With 3 acac, the Hf atom has moved 2.0 Å from its place in the rebuilt surface. By a learned potential, the surface with 3 acac on its Hf atom and 3 F fewer is metastable by about 0.3 eV. Its own record lists a doubt.", "r²SCAN+rVV10": 0.22, "HSE06-D3(BJ)": 0.17, "rev-vdW-DF2": 0.26, "RPBE": 1.11, "ωB97M-V": 0.14}, {"member": "4", "note": "[Hf with 3 acac] + Sn(acac)₂ → [Hf with 4 acac] + SnF(acac). It starts from a rebuilt surface, 0.24 eV below the prepared one in r²SCAN+rVV10, in which the Hf atom has moved 2.1 Å and has 6 F and 1 O as neighbours. With 3 acac, the Hf atom has moved 2.0 Å from its place in the rebuilt surface. With 4 acac, the Hf atom has moved 2.7 Å from its place in the rebuilt surface. By a learned potential, the surface with 4 acac on its Hf atom and 4 F fewer is metastable by about 0.5 eV. Its own record lists a doubt.", "r²SCAN+rVV10": 0.45, "HSE06-D3(BJ)": 0.54, "rev-vdW-DF2": 0.59, "RPBE": 1.95, "ωB97M-V": 0.48}]}, {"quantity": "the energy of the whole removal from this site by that reagent, in eV", "methods_and_checks": ["A model of a step in thermal atomic layer etching. Materials and reagents are varied systematically, so this pair needn't be a known or workable etch. Each value is the energy of its equation's right side less the left, so a large positive one is a very unfavourable step. What isn't in square brackets is a gas. Each gas is the one written molecule, though some would condense or form dimers, as those of Al and Ga do strongly. Plane-wave PAW DFT, with no zero-point terms. Learned potentials proposed the structures, r²SCAN+rVV10 converged them, and any other method is a single point on those. RPBE has no dispersion term, so can put a state that dispersion binds, as it does a large adsorbed molecule, far too high. This sort missed our check against the temperatures at which chlorosilanes and TiCl₄ begin to etch fluoride powders, which tests only an order. Over 17 cases, the energy of an atom's whole removal from one flat face in r²SCAN+rVV10 put 28 of 38 like pairs (74%) in the measured order, where the mark was 75% and chance gives 50%. Those cases rest on seven slabs, and no other ligand or sort of surface was tested. With two or more ligands on the atom, one search alone can miss a far lower form. "], "members": [{"member": "1", "note": "[surface] + Sn(acac)₂ → [vacancy] + HfF₃(acac) + SnF(acac). It starts from a rebuilt surface, 0.24 eV below the prepared one in r²SCAN+rVV10, in which the Hf atom has moved 2.1 Å and has 6 F and 1 O as neighbours. Its own record lists a doubt.", "r²SCAN+rVV10": 2.66, "HSE06-D3(BJ)": 2.12, "rev-vdW-DF2": 1.81, "RPBE": -0.3, "ωB97M-V": 2.76}, {"member": "2", "note": "[surface] + 2 Sn(acac)₂ → [vacancy] + HfF₂(acac)₂ + 2 SnF(acac). It starts from a rebuilt surface, 0.24 eV below the prepared one in r²SCAN+rVV10, in which the Hf atom has moved 2.1 Å and has 6 F and 1 O as neighbours. Its own record lists a doubt.", "r²SCAN+rVV10": 2.16, "HSE06-D3(BJ)": 1.63, "rev-vdW-DF2": 1.37, "ωB97M-V": 2.23}, {"member": "3", "note": "[surface] + 3 Sn(acac)₂ → [vacancy] + HfF(acac)₃ + 3 SnF(acac). It starts from a rebuilt surface, 0.24 eV below the prepared one in r²SCAN+rVV10, in which the Hf atom has moved 2.1 Å and has 6 F and 1 O as neighbours. Its own record lists a doubt.", "r²SCAN+rVV10": 2.19, "HSE06-D3(BJ)": 1.72, "rev-vdW-DF2": 1.47, "RPBE": -0.5, "ωB97M-V": 2.28}, {"member": "4", "note": "[surface] + 4 Sn(acac)₂ → [vacancy] + Hf(acac)₄ + 4 SnF(acac). It starts from a rebuilt surface, 0.24 eV below the prepared one in r²SCAN+rVV10, in which the Hf atom has moved 2.1 Å and has 6 F and 1 O as neighbours. Its own record lists a doubt.", "r²SCAN+rVV10": 2.23, "HSE06-D3(BJ)": 1.79, "rev-vdW-DF2": 1.55, "ωB97M-V": 2.25}]}]}